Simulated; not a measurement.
{"formula": "Rb2Cd2PdBr8", "space_group": "C2/m", "property": "effective masses", "method": {"name": "r²SCAN+rVV10 without spin–orbit coupling or phonons, as the bare bands' conductivity masses, averaged over each edge's carriers at 300 K", "program": "The DFT code and BoltzTraP2 26.3.1", "known_error": "We have no test on bands as narrow as its holes', whose masses depend strongly on the functional, and whose real carriers often hop as small polarons, while in our tests the electrons' masses of 12 semiconductors were 8% off HSE06's."}, "notes": ["A carrier's mass is the harmonic mean over directions.", "The distance to the next band is the least at one k-point, among the states within 0.1 eV of the edge.", "Values are capped at 50 mₑ. A heavier mass is only rough, and the interpolation's noise can make it far too light.", "Coordinates of k are in the reciprocal axes of the conventional cell.", "The remaining notes are on the crystal's structure and ground state.", "In our tests on compounds of Rh, Ir, Pd, Pt or Au with oxygen or a halogen, the gap in r²SCAN+rVV10 was typically 30 to 50% narrower than HSE06's, which may itself be too wide."], "structure": {"cell": {"a": 12.174, "b": 7.009, "c": 9.574, "beta": 107}, "sites": [["Rb", "4i", 0.3905, 0, 0.1747], ["Cd", "4i", 0.1293, 0, 0.4064], ["Pd", "2a", 0, 0, 0], ["Br", "4i", 0.0957, 0, 0.6878], ["Br", "4i", 0.3496, 0, 0.5071], ["Br", "8j", 0.1279, 0.2402, 0.1485]], "relaxed_in": "r²SCAN+rVV10", "starting_structure": "a calculated one from the Open Quantum Materials Database"}, "values": {"electron_mass_mₑ": 2.6, "electron_masses_by_direction_mₑ": {"along b": 0.88, "at 11° from [101]": "over 50", "at 3° from [10−1]": "over 50"}, "electron_density_of_states_mass_mₑ": 7.8, "effective_density_of_conduction_states_at_300_K_per_cm3": 5.5e+20, "conduction_bottom_at": "near k = (0.01, 0.51, −0.04)", "distance_to_the_next_conduction_band_eV": 1.57, "hole_mass_mₑ": 5.1, "hole_masses_by_direction_mₑ": {"at 8° from [10−1]": 2.9, "at 6° from [101]": 5.4, "along b": 16}, "hole_density_of_states_mass_mₑ": 9.3, "effective_density_of_valence_states_at_300_K_per_cm3": 7.2e+20, "valence_top_at": "zone-boundary point k = (0.5, 0.5, 0)", "distance_to_the_next_valence_band_eV": 0.1}, "ground_state": {"method": "r²SCAN+rVV10", "program": "dft", "energy_above_hull_meV_per_atom": 36, "magnetic_order": "none"}, "notes_on_the_results": {"notes": ["Electrons, whose edge lies at a point near k = (0.01, 0.51, −0.04): 0.88 mₑ along b, 51 at 11° from [101] and 250 at 3° from [10−1], with a harmonic mean of 2.57. Their density-of-states mass, with all bands and valleys, is 7.80 mₑ. At the edge's own wavevector, the next band lies 1.92 eV higher. Among the states within 0.1 eV of the edge, that vertical distance falls to about 1.57 eV."]}, "run_times": {"this_property": ["r²SCAN+rVV10 single point with band energies, 5 runs (13 atoms, 30 k-points): from 15 s (bands at 44 k-points) to 37 s (bands at 294 k-points) on 16 vCPUs (Intel Xeon), summing to 2.0 min.", "r²SCAN+rVV10 single point with band energies (13 atoms, 30 k-points, bands at 2 k-points): 18 s on 4 vCPUs (Intel Xeon).", "BoltzTraP2, band interpolation and Boltzmann transport (13 atoms, 5 bands, 560 irreducible k-points): 4 s on 4 vCPUs (AMD EPYC).", "Together these used 34 vCPU-minutes."]}}